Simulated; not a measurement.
{"formula": "Nb3Ru4In", "space_group": "R-3m", "property": "relaxed structure and formation energy", "method": {"name": "r²SCAN", "program": "dft", "known_error": "On alloys and other crystals with few anions or none in our tests, it missed measured formation enthalpies by 0.05 eV per atom and volumes by 1.5% on average. Its competing phases and elements may have used any of our builds. Put on one zero, their energies agreed within 0.13 meV per atom in nine of ten, but about one magnetic run in fifty ended in another state."}, "notes": ["A learned potential took the relaxation's first steps, and DFT finished it. No distortion of lower symmetry was looked for, except any that an order of spins or orbitals brings, so the crystal may be unstable against one.", "The hull is built from a list of measured and predicted phases of these elements, in the same method. Most of those were relaxed by a learned potential and then loosely by DFT, which in a few left the potential's cell as it was.", "In our tests the cohesive energies of 22 transition metals missed by 0.4 eV per atom on average, and a compound carries its elements' errors in proportion.", "The states at the Fermi level are averaged over about 0.1 eV.", "A label such as Nb1 counts that element's sites, in the structure's order.", "The formation energy is relative to bcc Nb, hcp Ru and tetragonal In.", "Our list of phases has no other structure of this formula, so none was compared."], "caution": "Some of these results are doubtful; see the notes after them.", "structure": {"cell": {"a": 4.477, "c": 22.004}, "sites": [["Nb", "3a", 0, 0, 0], ["Nb", "6c", 0, 0, 0.2487], ["Ru", "6c", 0, 0, 0.1207], ["Ru", "6c", 0, 0, 0.3713], ["In", "3b", 0, 0, 0.5]], "relaxed_in": "r²SCAN", "before_relaxation": {"source": "a calculated one from the Alexandria database", "space_group": "R-3m", "cell": {"a": 4.506, "c": 22.183}, "sites": [["Nb", "3a", 0, 0, 0], ["Nb", "6c", 0, 0, 0.2487], ["Ru", "6c", 0, 0, 0.1205], ["Ru", "6c", 0, 0, 0.371], ["In", "3b", 0, 0, 0.5]]}}, "values": {"formation_energy_eV_per_atom": -0.298, "energy_above_hull_meV_per_atom": 40, "cohesive_energy_eV_per_atom": 6.16, "band_gap_eV": 0.0, "states_at_fermi_level_per_eV_per_atom": 0.85, "unenhanced_sommerfeld_coefficient_mJ_per_K2_per_mol_of_atoms": 2.01, "density_g_per_cm3": 10.41, "volume_Å3_per_atom": 15.91, "magnetic_order": "ferromagnetic", "kind_of_order_is_decided_in_this_method": false, "net_moment_μB_per_formula_unit": 0.98, "dimensions_of_bonding": 3, "is_polar": false, "nearest_neighbours_Å": {"Nb–Ru": 2.66, "Ru–In": 2.78}, "neighbours": {"Nb1": "8 Ru (2 at 2.66 and 6 at 2.72 Å) and 6 Nb at 3.19 Å", "Nb2": "8 Ru (4 at 2.70, 3 at 2.78 and 1 at 2.82 Å), 3 In at 3.15 Å and 3 Nb at 3.19 Å", "Ru1": "5 Nb (1 at 2.66, 3 at 2.70 and 1 at 2.82 Å), 3 In at 2.78 Å and 3 Ru at 3.16 Å", "Ru2": "7 Nb (1 at 2.70, 3 at 2.72 and 3 at 2.78 Å), 1 In at 2.83 Å and 6 Ru (3 at 3.08 and 3 at 3.16 Å)", "In": "8 Ru (6 at 2.78 and 2 at 2.83 Å) and 6 Nb at 3.15 Å"}, "lowest_mixture_of_other_formulas": [{"formula": "NbRu", "space_group": "Immm", "share_of_atoms": 0.5, "formation_energy_eV_per_atom": -0.309, "structure_is_by_analogy": true}, {"formula": "Ru2NbIn", "space_group": "Fm-3m", "share_of_atoms": 0.5, "formation_energy_eV_per_atom": -0.368, "structure_is_from": "the Materials Project"}], "energy_above_that_mixture_meV_per_atom": 40}, "notes_on_the_results": {"notes": ["The magnetic order is undecided, since the lowest states are too close to rank with confidence. DFT often gives a metal weak moments that the real one lacks, so this one's may not be real."]}, "run_times": {"relaxation_and_ground_state": ["The learned potential PET-MAD, first guess at the structure, which DFT may not use (8 atoms): 10 s on 4 vCPUs (Intel Xeon).", "r²SCAN single point, 13 runs: from 7 s (8 atoms, 256 k-points, light settings) to 62 s (16 atoms, 128 k-points, spin-polarised, light settings) on 4 vCPUs, summing to 5.7 min.", "r²SCAN single point, 9 runs (spin-polarised): from 12 s (8 atoms, 864 k-points) to 39 s (16 atoms, 128 k-points, light settings) on 16 vCPUs (AMD EPYC), summing to 3.8 min.", "r²SCAN relaxation, 2 runs (8 atoms, 6 steps): 13 s (320 k-points, spin-polarised) and 24 s (864 k-points) on 16 vCPUs (Intel Xeon).", "r²SCAN single point with band energies (8 atoms, 864 k-points, bands at 180 k-points, spin-polarised): 21 s on 16 vCPUs (AMD EPYC).", "Together these used 1.7 vCPU-hours."]}}